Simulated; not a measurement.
{"material": "amorphous Ti₇₇Nb₁₆Ta₇ oxide", "family": "optical oxide films and glasses", "design": {"base": "Ti", "second": "Ta", "second_percent": 7, "third": "Nb", "third_percent": 16, "fourth": null, "fourth_percent": 0}, "nominal_atomic_percent": {"Nb": 5.14, "O": 67.9, "Ta": 2.25, "Ti": 24.72}, "method": "One cell of this glass, which learned potentials quenched from the melt and DFT then relaxed. One cell's values scatter about the glass's. Springs kept the hot anions from pairing. So fast a quench leaves more disorder than a real glass has, and the composition may really crystallise or unmix. VASP then calculated the cells in r²SCAN+rVV10 at one k-point, without spin. A cell counts as relaxed if no force is over 0.15 eV/Å. A learned potential proposes how the ions follow a strain or a field, and directions in which it slides are pinned. That can leave one cell's modulus a fifth too high. The moduli are Voigt's averages, an upper bound. Neighbours are counted within 1.32 times the cation's usual distance to its three nearest anions, and their means are over the cations. The mean bond length averages each kind of bond's median. The formation energy is from the elements' crystals and molecules, whose runs had their own cutoff and k-meshes, with no correction. The electrons' responses are plain r²SCAN's. The spectrum is of independent electrons on a finer mesh, with the empty bands raised by HSE06's shift. Tauc's line is fitted where α is 30,000 to 200,000 per cm, and no gap is given where it ends well below the cells' lowest transitions. The index is at 633 nm, from ε∞ in a finite field, with that spectrum's dispersion.", "check_against_measurements": {"summary": "Against measurements on dense films and bulk glasses of oxides and oxynitrides, this method's mean error, and its root-mean-square error in a change, were: density 1% low and 5% (45 cases); Young's modulus 18% low and 21% (29 cases); index 1% high and 3% (34 cases); dielectric constant κ 3% low and 37% (76 cases); Tauc gap 13% low and 23% (31 cases, and 1 with no value). Over amorphous materials of all sorts, they were 1% high and 2% for 50 bond lengths, and 1% high and 13% for 53 coordination numbers. No formation energy or thermal conductivity was compared.", "properties": {"density": {"bar": "met", "least_change_taken_as_resolved": "12%"}, "Young's modulus": {"bar": "missed, with an error in a change of 21% (23% among films), against a bar of 11% and 64% for predicting no change", "least_change_taken_as_resolved": "26%"}, "refractive index": {"bar": "missed, with an error in a change of 4.1% among films, against a bar of 3.5% and 19% for predicting no change", "least_change_taken_as_resolved": "7%"}, "dielectric constant κ": {"bar": "missed, with an error in a change of 37% (45% among films), against a bar of 15% and 90% for predicting no change", "least_change_taken_as_resolved": "57%"}, "Tauc gap": {"bar": "missed, with an error in a change of 23%, against a bar of 9% and 39% for predicting no change", "least_change_taken_as_resolved": "26%"}, "mean bond length": {"bar": "missed, with an error in a change of 2.7% among films, against a bar of 2% and 22% for predicting no change", "least_change_taken_as_resolved": "4%"}, "mean coordination number": {"bar": "missed, with an error in a change of 13% (15% among films), against a bar of 10% and 69% for predicting no change", "least_change_taken_as_resolved": "17%"}}}, "atoms_in_the_cell": {"Nb": 6, "O": 70, "Ta": 2, "Ti": 25}, "density_g_per_cm3": 4.404, "youngs_modulus_gpa": 122.399, "mean_coordination": 5.667, "mean_bond_length_angstrom": 1.947, "formation_energy_ev_per_atom": -3.167, "bulk_modulus_gpa": 95.802, "shear_modulus_gpa": 47.55, "failures": [], "structure_from_the_learned_potential": {"cubic_cell_side_angstrom": 10.69, "positions_angstrom": {"Nb": [[5.337, 6.744, 5.225], [0.931, 4.322, 3.92], [1.116, 0.023, 9.731], [7.36, 4.389, 9.239], [2.178, 2.771, 1.01], [10.124, 1.299, 5.485]], "O": [[9.684, 0.09, 4.013], [1.063, 1.293, 0.541], [3.962, 6.214, 0.605], [10.063, 6.75, 10.061], [9.657, 10.404, 0.417], [9.369, 3.566, 8.983], [6.291, 6.853, 6.912], [7.867, 6.744, 2.066], [10.207, 8.148, 1.564], [3.232, 5.305, 8.54], [4.805, 8.642, 1.181], [5.392, 2.836, 4.769], [10.111, 7.793, 4.042], [0.075, 9.074, 9.337], [6.197, 9.362, 7.66], [3.575, 1.415, 0.308], [9.003, 7.719, 6.61], [9.665, 2.365, 1.95], [1.463, 2.87, 2.732], [7.277, 6.508, 4.668], [3.455, 10.13, 6.409], [5.193, 1.264, 6.902], [6.054, 3.809, 0.001], [7.053, 2.699, 8.23], [5.149, 6.71, 3.196], [7.963, 1.772, 4.506], [3.455, 6.89, 6.297], [2.356, 0.544, 8.517], [4.702, 4.969, 5.712], [1.06, 1.314, 6.394], [7.194, 4.09, 5.936], [5.816, 0.588, 0.615], [3.536, 3.092, 7.034], [0.899, 10.231, 2.374], [8.062, 0.32, 2.157], [5.66, 0.345, 4.375], [8.196, 5.562, 8.094], [8.948, 1.831, 6.803], [2.076, 7.6, 1.564], [3.972, 2.801, 2.322], [8.041, 10.672, 8.958], [9.807, 10.095, 6.648], [1.133, 7.942, 6.821], [8.181, 4.369, 3.085], [2.638, 9.683, 0.044], [3.729, 0.119, 2.692], [10.499, 2.917, 4.637], [0.998, 4.048, 0.169], [8.06, 1.943, 10.609], [2.079, 7.367, 9.419], [1.677, 4.807, 5.593], [1.244, 9.372, 4.806], [2.617, 5.091, 3.064], [2.985, 1.606, 4.895], [9.529, 5.437, 5.234], [7.434, 9.952, 5.726], [0.503, 5.426, 8.339], [8.017, 8.145, 8.895], [10.603, 5.462, 2.876], [4.829, 8.57, 5.226], [6.271, 6.104, 9.812], [6.55, 2.648, 2.271], [10.561, 1.179, 8.914], [2.629, 7.707, 3.873], [5.538, 4.432, 8.218], [3.639, 3.707, 0.019], [7.526, 8.881, 0.552], [6.904, 9.006, 3.232], [4.609, 8.038, 9.244], [8.562, 4.634, 0.245]], "Ta": [[0.95, 8.481, 2.925], [8.782, 1.749, 8.692]], "Ti": [[7.436, 10.655, 4.014], [6.463, 7.921, 1.987], [10.442, 8.614, 5.768], [8.19, 5.91, 6.251], [2.789, 8.508, 5.639], [8.181, 3.265, 1.453], [5.593, 3.175, 6.791], [10.005, 0.572, 2.07], [2.882, 1.305, 6.759], [9.399, 8.42, 0.045], [10.392, 4.868, 9.874], [3.113, 4.995, 6.734], [7.605, 0.09, 0.37], [8.154, 9.367, 7.48], [7.111, 3.283, 4.241], [4.096, 10.418, 1.053], [8.892, 6.142, 3.432], [5.444, 10.25, 6.215], [5.137, 2.5, 0.883], [3.39, 7.903, 10.561], [3.382, 6.522, 2.459], [0.595, 7.254, 8.574], [4.285, 1.609, 3.777], [6.269, 7.561, 8.639], [4.482, 5.046, 9.805]]}}, "structure_relaxed_by_dft": {"cubic_cell_side_angstrom": 10.686, "positions_angstrom": {"Nb": [[5.368, 6.709, 5.234], [0.791, 4.309, 3.914], [1.117, 0.102, 9.716], [7.374, 4.469, 9.308], [2.255, 2.884, 0.959], [10.036, 1.238, 5.493]], "O": [[9.576, 10.621, 4.068], [1.124, 1.432, 0.424], [3.888, 6.233, 0.707], [10.039, 6.76, 10.088], [9.652, 10.451, 0.441], [9.471, 3.53, 9.018], [6.346, 6.8, 6.924], [7.854, 6.738, 2.022], [10.215, 8.212, 1.608], [3.067, 5.245, 8.456], [4.863, 8.673, 1.016], [5.4, 2.804, 4.838], [10.181, 7.744, 4.053], [0.056, 9.089, 9.379], [6.104, 9.289, 7.775], [3.621, 1.5, 0.284], [9.071, 7.647, 6.612], [9.559, 2.347, 1.957], [1.422, 3.005, 2.635], [7.335, 6.489, 4.682], [3.458, 10.166, 6.404], [5.355, 1.268, 6.956], [6.394, 3.704, 0.241], [7.063, 2.788, 8.287], [5.14, 6.721, 3.223], [7.97, 1.693, 4.528], [3.4, 6.819, 6.148], [2.378, 0.614, 8.504], [4.758, 4.943, 5.778], [1.02, 1.312, 6.37], [7.218, 4.076, 5.94], [5.845, 0.64, 0.527], [3.571, 3.05, 7.0], [0.88, 10.349, 2.378], [7.979, 0.271, 2.174], [5.65, 0.313, 4.429], [8.249, 5.503, 8.062], [8.912, 1.877, 6.792], [2.094, 7.705, 1.577], [3.937, 2.861, 2.328], [8.024, 10.662, 8.927], [9.754, 10.073, 6.683], [1.166, 8.005, 6.834], [8.072, 4.366, 3.066], [2.689, 9.71, 10.65], [3.835, 0.147, 2.608], [10.474, 2.777, 4.534], [1.159, 4.202, 0.098], [8.142, 1.888, 10.601], [1.983, 7.327, 9.499], [1.609, 4.647, 5.605], [1.229, 9.436, 4.83], [2.489, 5.22, 3.189], [3.004, 1.592, 4.842], [9.615, 5.323, 5.144], [7.369, 9.862, 5.787], [0.411, 5.498, 8.27], [8.013, 8.091, 8.881], [10.502, 5.417, 2.739], [4.859, 8.53, 5.327], [6.339, 6.083, 9.894], [6.483, 2.529, 2.399], [10.526, 1.079, 8.799], [2.684, 7.89, 3.839], [5.487, 4.449, 8.345], [3.847, 3.804, 10.681], [7.549, 8.876, 0.534], [6.862, 8.944, 3.222], [4.464, 7.508, 9.179], [8.666, 4.655, 0.25]], "Ta": [[0.957, 8.594, 2.943], [8.77, 1.79, 8.702]], "Ti": [[7.413, 10.566, 4.03], [6.443, 7.898, 1.928], [10.435, 8.619, 5.767], [8.279, 5.825, 6.209], [2.795, 8.524, 5.637], [8.069, 3.324, 1.434], [5.605, 3.168, 6.836], [9.891, 0.582, 2.122], [2.802, 1.316, 6.724], [9.428, 8.428, 0.056], [10.431, 4.903, 9.869], [3.064, 4.948, 6.662], [7.616, 0.088, 0.332], [8.131, 9.334, 7.524], [7.11, 3.213, 4.253], [4.148, 10.466, 0.95], [8.908, 6.148, 3.369], [5.441, 10.257, 6.267], [5.174, 2.535, 0.925], [3.299, 7.89, 10.607], [3.349, 6.56, 2.518], [0.547, 7.297, 8.549], [4.327, 1.626, 3.753], [6.234, 7.528, 8.609], [4.377, 5.279, 9.68]]}}, "run_times": ["melt and quench on the learned potential PET-MAD-S 1.6 (with VASP's single points, to correct its pressure), 6 runs (96 to 103 atoms): 6,161 to 8,961 s each on 4 vCPUs (AMD EPYC).", "r²SCAN+rVV10 relaxation in VASP, 6 runs (96 to 103 atoms): 863 to 6,653 s each on 16 vCPUs (AMD EPYC, Intel Xeon).", "r²SCAN response to a field in VASP, 4 runs (96 to 103 atoms): 1,338 to 2,291 s each on 16 vCPUs (AMD EPYC, Intel Xeon).", "r²SCAN+rVV10 force constants in VASP, 4 runs (96 to 103 atoms): 656 to 1,496 s each on 16 vCPUs (AMD EPYC, Intel Xeon).", "r²SCAN+rVV10 elastic constants in VASP, 6 runs (96 to 103 atoms): 1,145 to 3,691 s each on 16 vCPUs (AMD EPYC, Intel Xeon).", "HSE06 levels in VASP, 4 runs (96 to 103 atoms): 210 to 560 s each on 16 vCPUs (AMD EPYC).", "r²SCAN optical spectrum in VASP, 4 runs (96 to 103 atoms): 704 to 944 s each on 16 vCPUs (AMD EPYC, Intel Xeon)."]}